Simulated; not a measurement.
{"material": "amorphous Ta₁O₂.₁₄N₀.₂₄ on Ga₂AsSb", "family": "amorphous insulators on silicon, germanium and other cubic channels", "design": {"channel": "Ga2AsSb", "host": "Ta", "guest": null, "share": 0.3, "nitrogen": 0.1}, "what": "one periodic stack of amorphous Ta₁O₂.₁₄N₀.₂₄ and Ga₂AsSb(001), with two interfaces", "formula": "Ga48Ta41As20N11O98Sb20", "method": "A stack is periodic, with two abrupt interfaces on Ga₂AsSb(001), and has no native oxide, interlayer, hydrogen or fixed charge. Both of the channel's faces end in Ga. The insulator has just enough extra anions to take the electrons of the faces' cut bonds. The channel is an unstrained, ordered cell of eight atoms, and not a random alloy. The insulator was melted and quenched between the faces by the learned potential PET-MAD, with every mass set to 25 u, under restraints that keep the channel whole, its back bonds free of anions, the anions apart and the film unpolarised. Then r²SCAN relaxed it for up to about eight steps at one k-point, with the channel's inner planes held, and lined up the two sides by the potentials at their atoms. The insulator's edges are medians over 6 cells of the glass alone, which PET-MAD quenched and r²SCAN relaxed. They are from PBE0 with 1/ε∞ of exact exchange, in one snapshot of PET-MAD's zero-point and 300 K vibrations. The channel's edges are HSE06's at r²SCAN's lattice, with the valence edge raised as spin–orbit coupling raises r²SCAN's. The code is our DFT code, but for the channel's lattice and spin–orbit shift and the glass's ε∞, which are VASP's.", "check_against_measurements": {"summary": "This method failed its check, against internal photoemission from one group on 12 channels and photoemission from seven groups on silicon. Between channels, a change in the insulator's conduction edge over the channel's valence edge was 0.68 eV off (root mean square), where 0.5 was allowed and predicting no change gives 0.70. A change of insulator was 0.69 eV off for electrons, against 0.64, and 0.87 for holes, against 0.92. Without silica, both were about twice as far off as predicting no change. Against internal photoemission, the conduction edges of insulators other than silica lay 0.5 eV too low on silicon, on average, and 0.5 eV too high on germanium. Barriers for holes were 0.7 eV too high on average, and Al₂O₃'s and HfO₂'s on silicon 0.9 to 2.3 eV too high. Nine of the alloy channels weren't compared, SiGe among them. The channel's gap, which the barrier for electrons subtracts, is unchecked, as are the density, the permittivity and the bonds.", "properties": {}}, "caveats": ["The potential feels no long-range field, and it sets where the ions near the interface end up, and so the interface's dipole. Melting eight pairs again in r²SCAN moved their mean barriers by up to 0.7 eV, and the standard errors leave that out.", "A stack has a gap if r²SCAN gives it over 0.3 eV at its one k-point. The others are averaged in, and the mean is unsound if they are the majority.", "By our own rule, a cell is partly crystallised if its cations' strongest Bragg peak is over half a perfect crystal's. Glassy ones have 0.15 to 0.4 of it, and some lie between.", "The hybrid's gaps of these glasses can miss those of real films by about 2 eV either way. Silica's is 9.9 eV against a measured 8.9 (Afanas'ev and Stesmans, 2000)."], "this_stack": {"electron_barrier_ev": 1.396, "hole_barrier_ev": 2.983, "r2scan_gap_at_one_k_point_ev": 1.327}, "mean_of_all_stacks": {"electron_barrier_ev": 1.394, "hole_barrier_ev": 2.983, "percent_with_a_gap": 100.0}, "partly_crystallised": false, "strongest_bragg_peak_of_the_cations": 0.177, "mean_atom_of_the_channel_faces": {"bonds_to_insulator_anions": 2.0, "bonds_to_insulator_cations": 0.062, "bonds_along_the_face": 0.0, "share_with_under_four_bonds": 0.0}, "largest_force_left_ev_angstrom": 0.045, "quench_ps": 13.8, "structure_from_learned_potential": {"lattice_angstrom": [[11.814, 0.0, 0.0], [0.0, 11.814, 0.0], [0.0, 0.0, 33.754]], "sites_fractional": [["Ga", 0.0158, 0.0128, 0.4346], ["Ga", 0.2101, 0.2256, 0.4389], ["Ga", 0.9905, 0.4643, 0.4392], ["Ga", 0.2723, 0.7754, 0.4387], ["Ga", 0.4844, 0.9719, 0.4293], ["Ga", 0.7717, 0.286, 0.4412], ["Ga", 0.5229, 0.5129, 0.441], ["Ga", 0.7916, 0.8041, 0.4338], ["As", 0.1197, 0.3649, 0.3924], ["Sb", 0.373, 0.1329, 0.3956], ["As", 0.137, 0.8833, 0.3945], ["Sb", 0.3702, 0.616, 0.3961], ["As", 0.6357, 0.3868, 0.3959], ["Sb", 0.8697, 0.1323, 0.3945], ["As", 0.6313, 0.8747, 0.3897], ["Sb", 0.885, 0.6286, 0.3983], ["Ga", 0.006, 0.2459, 0.3492], ["Ga", 0.2452, 0.0055, 0.3495], ["Ga", 0.0156, 0.753, 0.3522], ["Ga", 0.2371, 0.4964, 0.3509], ["Ga", 0.5163, 0.2578, 0.3525], ["Ga", 0.7433, 0.0061, 0.3491], ["Ga", 0.5055, 0.7414, 0.3509], ["Ga", 0.7468, 0.5093, 0.3514], ["As", 0.125, 0.125, 0.3062], ["Sb", 0.375, 0.375, 0.3062], ["As", 0.125, 0.625, 0.3062], ["Sb", 0.375, 0.875, 0.3062], ["As", 0.625, 0.125, 0.3062], ["Sb", 0.875, 0.375, 0.3062], ["As", 0.625, 0.625, 0.3062], ["Sb", 0.875, 0.875, 0.3062], ["Ga", 0.0087, 0.0, 0.2625], ["Ga", 0.2413, 0.25, 0.2625], ["Ga", 0.0087, 0.5, 0.2625], ["Ga", 0.2413, 0.75, 0.2625], ["Ga", 0.5087, 0.0, 0.2625], ["Ga", 0.7413, 0.25, 0.2625], ["Ga", 0.5087, 0.5, 0.2625], ["Ga", 0.7413, 0.75, 0.2625], ["As", 0.125, 0.375, 0.2187], ["Sb", 0.375, 0.125, 0.2187], ["As", 0.125, 0.875, 0.2187], ["Sb", 0.375, 0.625, 0.2187], ["As", 0.625, 0.375, 0.2187], ["Sb", 0.875, 0.125, 0.2187], ["As", 0.625, 0.875, 0.2187], ["Sb", 0.875, 0.625, 0.2187], ["Ga", 0.0087, 0.25, 0.175], ["Ga", 0.2413, 0.0, 0.175], ["Ga", 0.0087, 0.75, 0.175], ["Ga", 0.2413, 0.5, 0.175], ["Ga", 0.5087, 0.25, 0.175], ["Ga", 0.7413, 0.0, 0.175], ["Ga", 0.5087, 0.75, 0.175], ["Ga", 0.7413, 0.5, 0.175], ["As", 0.125, 0.125, 0.1312], ["Sb", 0.375, 0.375, 0.1312], ["As", 0.125, 0.625, 0.1312], ["Sb", 0.375, 0.875, 0.1312], ["As", 0.625, 0.125, 0.1312], ["Sb", 0.875, 0.375, 0.1312], ["As", 0.625, 0.625, 0.1312], ["Sb", 0.875, 0.875, 0.1312], ["Ga", 0.0053, 0.0071, 0.0891], ["Ga", 0.2388, 0.2513, 0.0881], ["Ga", 0.9997, 0.5049, 0.0863], ["Ga", 0.2387, 0.7482, 0.0867], ["Ga", 0.5047, 0.0041, 0.0879], ["Ga", 0.7461, 0.2499, 0.087], ["Ga", 0.5062, 0.5057, 0.0858], ["Ga", 0.7325, 0.7497, 0.0852], ["As", 0.1149, 0.3707, 0.0463], ["Sb", 0.3784, 0.1352, 0.045], ["As", 0.1195, 0.8839, 0.047], ["Sb", 0.3697, 0.6272, 0.0397], ["As", 0.6343, 0.3807, 0.0442], ["Sb", 0.8801, 0.1275, 0.042], ["As", 0.6068, 0.8739, 0.0433], ["Sb", 0.8628, 0.6241, 0.0375], ["Ga", 0.0523, 0.2127, 0.9999], ["Ga", 0.2525, 0.9961, 0.0046], ["Ga", 0.9578, 0.8076, 0.0088], ["Ga", 0.2238, 0.4948, 0.0037], ["Ga", 0.5383, 0.2415, 0.0038], ["Ga", 0.7212, 0.009, 0.0059], ["Ga", 0.4544, 0.7933, 0.9953], ["Ga", 0.747, 0.4754, 0.991], ["O", 0.5144, 0.7227, 0.9491], ["N", 0.5317, 0.5747, 0.7944], ["O", 0.8322, 0.3945, 0.954], ["O", 0.0078, 0.0157, 0.9357], ["O", 0.546, 0.4857, 0.867], ["O", 0.9688, 0.8525, 0.8788], ["O", 0.3183, 0.9308, 0.7155], ["O", 0.271, 0.3774, 0.9733], ["O", 0.6498, 0.1031, 0.8076], ["O", 0.2334, 0.7653, 0.9092], ["Ta", 0.7947, 0.7791, 0.7594], ["Ta", 0.5389, 0.1115, 0.9344], ["O", 0.952, 0.4475, 0.6056], ["O", 0.9658, 0.4135, 0.8769], ["O", 0.0362, 0.0794, 0.5802], ["O", 0.7314, 0.2565, 0.7628], ["O", 0.0452, 0.5529, 0.8073], ["O", 0.8785, 0.3797, 0.4602], ["Ta", 0.3131, 0.7734, 0.7006], ["Ta", 0.8431, 0.9241, 0.5132], ["Ta", 0.1961, 0.6164, 0.7921], ["O", 0.2362, 0.2319, 0.9127], ["O", 0.4142, 0.1274, 0.7908], ["O", 0.1588, 0.7503, 0.824], ["O", 0.3188, 0.3532, 0.6815], ["O", 0.6235, 0.4636, 0.7254], ["O", 0.2027, 0.0303, 0.6401], ["O", 0.6435, 0.5205, 0.9532], ["Ta", 0.3003, 0.2142, 0.7674], ["O", 0.6817, 0.6942, 0.7315], ["O", 0.4942, 0.411, 0.4808], ["Ta", 0.7789, 0.0852, 0.7607], ["Ta", 0.5435, 0.6067, 0.7398], ["O", 0.3944, 0.0546, 0.9249], ["O", 0.4538, 0.2612, 0.7326], ["Ta", 0.0126, 0.1495, 0.812], ["O", 0.6525, 0.2953, 0.69], ["O", 0.8458, 0.4693, 0.769], ["O", 0.9372, 0.0579, 0.5102], ["O", 0.0953, 0.5302, 0.4717], ["N", 0.3353, 0.8851, 0.9749], ["O", 0.0488, 0.1867, 0.6498], ["O", 0.1914, 0.4975, 0.751], ["O", 0.5088, 0.7758, 0.5341], ["O", 0.3286, 0.5517, 0.495], ["O", 0.9357, 0.7832, 0.7921], ["Ta", 0.468, 0.2413, 0.5998], ["Ta", 0.3508, 0.3414, 0.9282], ["O", 0.2032, 0.9916, 0.896], ["O", 0.1956, 0.7424, 0.4843], ["Ta", 0.6233, 0.0993, 0.5133], ["N", 0.6092, 0.6824, 0.8791], ["N", 0.4207, 0.5171, 0.7123], ["O", 0.3322, 0.8061, 0.6437], ["O", 0.1395, 0.8421, 0.6947], ["O", 0.1416, 0.5792, 0.9682], ["O", 0.8159, 0.1812, 0.6471], ["O", 0.9395, 0.924, 0.6399], ["O", 0.7474, 0.9235, 0.769], ["O", 0.7833, 0.4999, 0.843], ["Ta", 0.0255, 0.9141, 0.5888], ["Ta", 0.936, 0.1524, 0.6886], ["O", 0.249, 0.7125, 0.752], ["N", 0.802, 0.0575, 0.7048], ["O", 0.3269, 0.3557, 0.7881], ["Ta", 0.8929, 0.9042, 0.9285], ["O", 0.5697, 0.6486, 0.4635], ["N", 0.633, 0.1247, 0.983], ["O", 0.4479, 0.8565, 0.8861], ["O", 0.3139, 0.5593, 0.8212], ["O", 0.5423, 0.3329, 0.8045], ["O", 0.0939, 0.4489, 0.6791], ["O", 0.4142, 0.8433, 0.4538], ["N", 0.1082, 0.1236, 0.4644], ["O", 0.8541, 0.0837, 0.8214], ["O", 0.5019, 0.3605, 0.6367], ["Ta", 0.6801, 0.1472, 0.6736], ["Ta", 0.0644, 0.4183, 0.562], ["Ta", 0.5543, 0.7923, 0.4859], ["O", 0.5666, 0.1377, 0.6346], ["O", 0.9638, 0.6488, 0.6594], ["Ta", 0.1948, 0.017, 0.6943], ["O", 0.2847, 0.2941, 0.4804], ["O", 0.4005, 0.5059, 0.928], ["O", 0.1645, 0.1818, 0.7938], ["Ta", 0.1805, 0.6042, 0.5112], ["O", 0.1405, 0.3285, 0.602], ["N", 0.7278, 0.0106, 0.5382], ["Ta", 0.6153, 0.8429, 0.8985], ["O", 0.2451, 0.6319, 0.6767], ["O", 0.5903, 0.9498, 0.9394], ["N", 0.9265, 0.8501, 0.5526], ["O", 0.0154, 0.2445, 0.9451], ["O", 0.0647, 0.9877, 0.8121], ["O", 0.0097, 0.3031, 0.5275], ["O", 0.4228, 0.3495, 0.56], ["O", 0.5988, 0.1486, 0.8842], ["O", 0.6951, 0.2034, 0.4806], ["O", 0.3289, 0.1883, 0.6133], ["O", 0.042, 0.6213, 0.8886], ["O", 0.4571, 0.737, 0.7191], ["Ta", 0.1085, 0.6848, 0.929], ["Ta", 0.2492, 0.4891, 0.6998], ["O", 0.8169, 0.4782, 0.6827], ["O", 0.3665, 0.363, 0.869], ["Ta", 0.4313, 0.4371, 0.8269], ["Ta", 0.9027, 0.3175, 0.9138], ["Ta", 0.7747, 0.3869, 0.729], ["O", 0.2445, 0.1545, 0.7178], ["O", 0.1849, 0.9082, 0.567], ["Ta", 0.1618, 0.1708, 0.6068], ["N", 0.4761, 0.265, 0.9508], ["O", 0.6144, 0.1051, 0.7305], ["Ta", 0.0633, 0.1522, 0.5185], ["Ta", 0.9996, 0.8061, 0.6708], ["O", 0.802, 0.2363, 0.8833], ["O", 0.8473, 0.9105, 0.9854], ["O", 0.9017, 0.9067, 0.4558], ["O", 0.2494, 0.6664, 0.5632], ["O", 0.7379, 0.7034, 0.8063], ["Ta", 0.9282, 0.456, 0.8215], ["Ta", 0.9569, 0.4942, 0.6577], ["O", 0.0414, 0.0299, 0.7059], ["O", 0.8083, 0.0273, 0.9065], ["O", 0.0368, 0.1624, 0.869], ["N", 0.0915, 0.7802, 0.619], ["O", 0.9033, 0.2987, 0.7092], ["Ta", 0.5586, 0.1971, 0.7756], ["O", 0.7639, 0.808, 0.9191], ["O", 0.9369, 0.1339, 0.758], ["O", 0.2105, 0.4385, 0.5396], ["Ta", 0.7345, 0.0878, 0.862], ["O", 0.9986, 0.7825, 0.9546], ["Ta", 0.2374, 0.7863, 0.5976], ["Ta", 0.5369, 0.583, 0.9211], ["Ta", 0.3273, 0.9018, 0.9174], ["O", 0.9668, 0.3075, 0.8087], ["O", 0.7246, 0.8176, 0.4861], ["Ta", 0.4836, 0.3758, 0.6931], ["Ta", 0.0328, 0.8428, 0.8289], ["Ta", 0.3614, 0.3986, 0.5105], ["O", 0.5366, 0.1622, 0.5548], ["O", 0.5542, 0.9849, 0.4804], ["O", 0.1971, 0.1656, 0.5492], ["O", 0.8958, 0.792, 0.7146], ["O", 0.1623, 0.1103, 0.978], ["O", 0.6689, 0.9354, 0.858], ["Ta", 0.1237, 0.1169, 0.9161], ["O", 0.0461, 0.5697, 0.5466], ["Ta", 0.6538, 0.5949, 0.8348]]}, "structure_after_r2scan": {"lattice_angstrom": [[11.814, 0.0, 0.0], [0.0, 11.814, 0.0], [0.0, 0.0, 33.754]], "sites_fractional": [["Ga", 0.0162, 0.0056, 0.4305], ["Ga", 0.2148, 0.2251, 0.4351], ["Ga", 0.988, 0.4595, 0.439], ["Ga", 0.2715, 0.7671, 0.4409], ["Ga", 0.484, 0.9639, 0.43], ["Ga", 0.7694, 0.2845, 0.4386], ["Ga", 0.5174, 0.5056, 0.4408], ["Ga", 0.7907, 0.8015, 0.4333], ["As", 0.1191, 0.3646, 0.3917], ["Sb", 0.3788, 0.1286, 0.3956], ["As", 0.1405, 0.8764, 0.3941], ["Sb", 0.3682, 0.6126, 0.3965], ["As", 0.6348, 0.3874, 0.3949], ["Sb", 0.8684, 0.1289, 0.3936], ["As", 0.631, 0.8711, 0.3895], ["Sb", 0.8861, 0.6271, 0.3989], ["Ga", 0.0049, 0.2444, 0.3486], ["Ga", 0.2459, 0.0049, 0.3495], ["Ga", 0.015, 0.7505, 0.3517], ["Ga", 0.2356, 0.4956, 0.3502], ["Ga", 0.5173, 0.2571, 0.3518], ["Ga", 0.7416, 0.0046, 0.3484], ["Ga", 0.5033, 0.7384, 0.3507], ["Ga", 0.7478, 0.5105, 0.3511], ["As", 0.125, 0.125, 0.3062], ["Sb", 0.375, 0.375, 0.3062], ["As", 0.125, 0.625, 0.3062], ["Sb", 0.375, 0.875, 0.3062], ["As", 0.625, 0.125, 0.3062], ["Sb", 0.875, 0.375, 0.3062], ["As", 0.625, 0.625, 0.3062], ["Sb", 0.875, 0.875, 0.3062], ["Ga", 0.0087, 0.0, 0.2625], ["Ga", 0.2413, 0.25, 0.2625], ["Ga", 0.0087, 0.5, 0.2625], ["Ga", 0.2413, 0.75, 0.2625], ["Ga", 0.5087, 0.0, 0.2625], ["Ga", 0.7413, 0.25, 0.2625], ["Ga", 0.5087, 0.5, 0.2625], ["Ga", 0.7413, 0.75, 0.2625], ["As", 0.125, 0.375, 0.2187], ["Sb", 0.375, 0.125, 0.2187], ["As", 0.125, 0.875, 0.2187], ["Sb", 0.375, 0.625, 0.2187], ["As", 0.625, 0.375, 0.2187], ["Sb", 0.875, 0.125, 0.2187], ["As", 0.625, 0.875, 0.2187], ["Sb", 0.875, 0.625, 0.2187], ["Ga", 0.0087, 0.25, 0.175], ["Ga", 0.2413, 0.0, 0.175], ["Ga", 0.0087, 0.75, 0.175], ["Ga", 0.2413, 0.5, 0.175], ["Ga", 0.5087, 0.25, 0.175], ["Ga", 0.7413, 0.0, 0.175], ["Ga", 0.5087, 0.75, 0.175], ["Ga", 0.7413, 0.5, 0.175], ["As", 0.125, 0.125, 0.1312], ["Sb", 0.375, 0.375, 0.1312], ["As", 0.125, 0.625, 0.1312], ["Sb", 0.375, 0.875, 0.1312], ["As", 0.625, 0.125, 0.1312], ["Sb", 0.875, 0.375, 0.1312], ["As", 0.625, 0.625, 0.1312], ["Sb", 0.875, 0.875, 0.1312], ["Ga", 0.0061, 0.0065, 0.0891], ["Ga", 0.2405, 0.25, 0.0884], ["Ga", 0.0002, 0.5041, 0.0864], ["Ga", 0.2404, 0.746, 0.0869], ["Ga", 0.5062, 0.0033, 0.0878], ["Ga", 0.7471, 0.2492, 0.0869], ["Ga", 0.5074, 0.505, 0.0862], ["Ga", 0.7341, 0.7473, 0.0854], ["As", 0.1156, 0.3676, 0.0463], ["Sb", 0.3799, 0.1343, 0.0443], ["As", 0.1211, 0.8818, 0.047], ["Sb", 0.3714, 0.624, 0.0396], ["As", 0.6333, 0.3784, 0.0442], ["Sb", 0.8818, 0.127, 0.0411], ["As", 0.609, 0.8714, 0.0432], ["Sb", 0.8635, 0.6216, 0.0371], ["Ga", 0.0546, 0.2121, 0.9996], ["Ga", 0.2557, 0.992, 0.005], ["Ga", 0.9609, 0.8035, 0.009], ["Ga", 0.2283, 0.4884, 0.0039], ["Ga", 0.5405, 0.2385, 0.0031], ["Ga", 0.7249, 0.0058, 0.0059], ["Ga", 0.4588, 0.7887, 0.9958], ["Ga", 0.7468, 0.4726, 0.9915], ["O", 0.5156, 0.7184, 0.949], ["N", 0.5337, 0.5665, 0.794], ["O", 0.8316, 0.3891, 0.9551], ["O", 0.0084, 0.0144, 0.9358], ["O", 0.5498, 0.4809, 0.8665], ["O", 0.982, 0.8453, 0.8801], ["O", 0.3175, 0.9207, 0.7157], ["O", 0.2768, 0.3708, 0.9736], ["O", 0.6603, 0.0924, 0.8053], ["O", 0.2424, 0.7594, 0.9106], ["Ta", 0.8026, 0.7675, 0.7593], ["Ta", 0.5448, 0.107, 0.9336], ["O", 0.9596, 0.4181, 0.6101], ["O", 0.9677, 0.4118, 0.8781], ["O", 0.0338, 0.0498, 0.5934], ["O", 0.7419, 0.2519, 0.7616], ["O", 0.0498, 0.5478, 0.8077], ["O", 0.8772, 0.3732, 0.4594], ["Ta", 0.3166, 0.764, 0.7012], ["Ta", 0.8506, 0.9132, 0.5127], ["Ta", 0.2015, 0.6095, 0.7935], ["O", 0.2413, 0.2266, 0.9128], ["O", 0.4246, 0.1211, 0.7901], ["O", 0.1667, 0.7465, 0.8242], ["O", 0.332, 0.3389, 0.6851], ["O", 0.6272, 0.4536, 0.7277], ["O", 0.2187, 0.0012, 0.6397], ["O", 0.6436, 0.5171, 0.9536], ["Ta", 0.3104, 0.2052, 0.7661], ["O", 0.6865, 0.6854, 0.7311], ["O", 0.4838, 0.3957, 0.478], ["Ta", 0.7892, 0.0809, 0.7601], ["Ta", 0.5473, 0.6018, 0.7394], ["O", 0.3997, 0.0507, 0.9263], ["O", 0.4712, 0.2515, 0.7319], ["Ta", 0.0236, 0.146, 0.8128], ["O", 0.6676, 0.2913, 0.6877], ["O", 0.8515, 0.4641, 0.7695], ["O", 0.9661, 0.037, 0.5133], ["O", 0.0911, 0.5181, 0.4738], ["N", 0.3402, 0.8813, 0.9754], ["O", 0.0849, 0.1613, 0.6592], ["O", 0.1979, 0.4895, 0.7524], ["O", 0.5132, 0.7698, 0.5349], ["O", 0.3232, 0.5356, 0.4948], ["O", 0.9374, 0.7737, 0.7953], ["Ta", 0.4754, 0.2262, 0.5983], ["Ta", 0.3553, 0.3374, 0.9279], ["O", 0.208, 0.986, 0.8978], ["O", 0.1932, 0.7291, 0.4858], ["Ta", 0.6298, 0.0946, 0.5107], ["N", 0.6115, 0.6785, 0.879], ["N", 0.4321, 0.5116, 0.7084], ["O", 0.3402, 0.7866, 0.6447], ["O", 0.1439, 0.8278, 0.6947], ["O", 0.1462, 0.5744, 0.9687], ["O", 0.8404, 0.1793, 0.6488], ["O", 0.9366, 0.8755, 0.6422], ["O", 0.7645, 0.9164, 0.7658], ["O", 0.7862, 0.4943, 0.843], ["Ta", 0.0231, 0.8873, 0.5914], ["Ta", 0.955, 0.1469, 0.6935], ["O", 0.2553, 0.7032, 0.7534], ["N", 0.8193, 0.0532, 0.7042], ["O", 0.3407, 0.3495, 0.7849], ["Ta", 0.8991, 0.8968, 0.9284], ["O", 0.5668, 0.6399, 0.4646], ["N", 0.6355, 0.1211, 0.9829], ["O", 0.4534, 0.8548, 0.8857], ["O", 0.317, 0.5478, 0.8229], ["O", 0.5535, 0.3228, 0.8057], ["O", 0.117, 0.4184, 0.6788], ["O", 0.4143, 0.8367, 0.4554], ["N", 0.1106, 0.119, 0.4572], ["O", 0.8632, 0.0831, 0.8189], ["O", 0.5066, 0.3476, 0.6353], ["Ta", 0.6993, 0.1434, 0.672], ["Ta", 0.0662, 0.3991, 0.5642], ["Ta", 0.5562, 0.7847, 0.4865], ["O", 0.5856, 0.1318, 0.6332], ["O", 0.9913, 0.6042, 0.6659], ["Ta", 0.1948, 0.0071, 0.6939], ["O", 0.2696, 0.2784, 0.4837], ["O", 0.4021, 0.5013, 0.927], ["O", 0.1743, 0.1771, 0.7935], ["Ta", 0.1779, 0.5901, 0.5128], ["O", 0.1413, 0.2927, 0.6005], ["N", 0.7448, 0.0145, 0.5343], ["Ta", 0.6208, 0.8397, 0.8968], ["O", 0.2413, 0.6211, 0.6802], ["O", 0.5984, 0.9465, 0.9382], ["N", 0.9226, 0.833, 0.5533], ["O", 0.0192, 0.2426, 0.9444], ["O", 0.0668, 0.9825, 0.811], ["O", 0.0143, 0.2926, 0.5265], ["O", 0.4259, 0.3347, 0.5593], ["O", 0.6066, 0.1427, 0.8831], ["O", 0.6895, 0.2024, 0.4773], ["O", 0.3392, 0.1635, 0.6103], ["O", 0.0522, 0.615, 0.8886], ["O", 0.4616, 0.7325, 0.7211], ["Ta", 0.1155, 0.6796, 0.9294], ["Ta", 0.2558, 0.4774, 0.7015], ["O", 0.8165, 0.4802, 0.6842], ["O", 0.372, 0.3539, 0.868], ["Ta", 0.4369, 0.4287, 0.8263], ["Ta", 0.9036, 0.3153, 0.9146], ["Ta", 0.7786, 0.3879, 0.7284], ["O", 0.2572, 0.1404, 0.718], ["O", 0.181, 0.8872, 0.5681], ["Ta", 0.1682, 0.1375, 0.6067], ["N", 0.4828, 0.2619, 0.9493], ["O", 0.6332, 0.1, 0.7291], ["Ta", 0.0748, 0.1462, 0.5115], ["Ta", 0.0121, 0.7651, 0.6719], ["O", 0.8099, 0.2294, 0.8827], ["O", 0.8505, 0.9043, 0.9846], ["O", 0.9038, 0.9028, 0.4552], ["O", 0.2557, 0.6517, 0.5634], ["O", 0.7375, 0.6968, 0.8061], ["Ta", 0.9327, 0.4516, 0.8224], ["Ta", 0.9661, 0.449, 0.6636], ["O", 0.0453, 0.0125, 0.7112], ["O", 0.8175, 0.0177, 0.9026], ["O", 0.0484, 0.1555, 0.8682], ["N", 0.0984, 0.7511, 0.6195], ["O", 0.9237, 0.3119, 0.7043], ["Ta", 0.5689, 0.192, 0.7749], ["O", 0.7692, 0.8036, 0.9175], ["O", 0.9466, 0.1437, 0.7558], ["O", 0.2132, 0.4249, 0.5432], ["Ta", 0.7411, 0.0834, 0.8605], ["O", 0.0049, 0.7775, 0.9551], ["Ta", 0.243, 0.7697, 0.5983], ["Ta", 0.5385, 0.58, 0.9211], ["Ta", 0.3338, 0.8969, 0.9182], ["O", 0.9748, 0.3037, 0.8101], ["O", 0.7276, 0.8106, 0.4861], ["Ta", 0.4928, 0.3669, 0.6914], ["Ta", 0.0396, 0.837, 0.8293], ["Ta", 0.3574, 0.3835, 0.5108], ["O", 0.5439, 0.1496, 0.5538], ["O", 0.5591, 0.9776, 0.4801], ["O", 0.1912, 0.1226, 0.5481], ["O", 0.9097, 0.7591, 0.7173], ["O", 0.1644, 0.1081, 0.9784], ["O", 0.6738, 0.9298, 0.8558], ["Ta", 0.1292, 0.1122, 0.9177], ["O", 0.0471, 0.5514, 0.5499], ["Ta", 0.6559, 0.5881, 0.835]]}, "definitions": "The barrier for holes is the channel's valence edge less the insulator's, and that for electrons is the insulator's conduction edge less the channel's. By our own rule, the glass's valence edge passes over one filled level for every 20 anions, which in oxides usually puts it 0.2 to 0.7 eV under the highest, and with nitrogen can put it further. Its conduction edge passes over up to as many empty levels that are spread over fewer than ten atoms.", "run_times": ["r²SCAN and HSE06 on the channel's crystal in our DFT code (8 atoms): 91 s on 16 vCPUs (AMD EPYC).", "melt, quench and vibrations of the glass with PET-MAD, 6 runs (98 atoms): 808 to 2,066 s each on 4 vCPUs (AMD EPYC, Intel Xeon).", "r²SCAN relaxation of the glass in our DFT code, 6 runs (98 atoms): 106 to 384 s each on 16 vCPUs (AMD EPYC).", "levels of the glass in our DFT code, once with HSE06 and twice with dielectric-dependent PBE0, 6 runs (98 atoms): 179 to 394 s each on 16 vCPUs (AMD EPYC).", "melt and quench of the insulator on the channel with PET-MAD, 10 runs (238 atoms): 737 to 4,923 s each on 16 vCPUs (AMD EPYC, Intel Xeon).", "r²SCAN relaxation of the stack in our DFT code, 10 runs (238 atoms): 312 to 1,064 s each on 16 vCPUs (AMD EPYC, Intel Xeon)."]}